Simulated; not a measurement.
{"formula": "La5IrSe4", "space_group": "I4/mmm", "property": "optical response and colour of a metal", "method": {"name": "r²SCAN+rVV10", "program": "dft", "known_error": "In our tests on 21 metals, its reflectance near 633 nm missed the measured one by 4 percentage points in the median, but by 19 to 28 in copper, TiN and AuAl₂, and in an earlier test by 38 in VN."}, "notes": ["The spectrum is that of independent particles, without local fields or spin–orbit coupling. The free electrons' damping isn't calculated, but taken as 0.1 eV. The transitions between bands are smeared by 0.1 eV, and their lifetimes, which would smooth peaks and dips, are left out.", "A reflectance is a flat surface's at normal incidence, and the colour is that of its mirror reflection in daylight. They and ε are means over polarisations. The film is free-standing and has that mean ε, and the sunlight is AM1.5G. The sphere is far smaller than the wavelength, and a value for a range is a mean over photon energy. The dip is the lowest clear local minimum from 390 to 750 nm, and its place is only rough.", "r²SCAN+rVV10 misplaces the f levels of La, so the transitions from or to them are unreliable.", "The lowest plasmon is taken as the first energy at which ε₁ rises through zero with an ε₂ under 2, or under 5 if that zero is sharp. The strongest peak of energy loss can lie far higher. Over 8 eV ε₁ often grazes zero, so the plasmon can be many eV wide, and another zero could have counted. Its energy hasn't been tested against measurement."], "structure": {"cell": {"a": 4.306, "c": 30.12}, "sites": [["La", "2a", 0, 0, 0], ["La", "4e", 0, 0, 0.2034], ["La", "4e", 0, 0, 0.4086], ["Ir", "2b", 0, 0, 0.5], ["Se", "4e", 0, 0, 0.102], ["Se", "4e", 0, 0, 0.3051]], "relaxed_in": "r²SCAN+rVV10", "starting_structure": "a calculated one from the Alexandria database"}, "values": {"unscreened_plasma_energy_of_free_electrons_eV": 3.05, "least_unscreened_plasma_energy_over_polarisations_eV": 1.98, "polarisation_of_plasmon_and_onset": "across c", "lowest_plasmon_eV": 11.34, "interband_onset_eV": null, "reflectance_percent": {"450 nm": 25, "550 nm": 26, "633 nm": 21, "650 nm": 20}, "permittivity_at_633_nm": {"ε1": 3.1, "ε2": 4.4}, "dip_in_reflectance": {"wavelength_nm": 670, "reflectance_percent": 20}, "interband_ε2": {"0.5 eV": 56, "0.75 eV": 27, "1 eV": 11, "1.25 eV": 6.4, "1.5 eV": 5.2, "2 eV": 4.5, "3 eV": 4.9, "5 eV": 8.6}, "colour_CIELAB": {"L*": 57, "a*": -3, "b*": 1, "C*": 3}, "sunlight_absorbed_by_an_opaque_piece_percent": 58, "daylight_through_a_10_nm_film_percent": 62, "width_of_hyperbolic_range_eV": 0.0, "absorption_of_a_small_sphere_in_water_um2_per_um3": {"400 to 700 nm": 16, "700 to 1350 nm": 18}, "mean_interband_ε2_from_800_to_2500_nm": 18}, "ground_state": {"method": "r²SCAN+rVV10", "program": "dft", "energy_above_hull_meV_per_atom": 23, "magnetic_order": "none"}, "notes_on_the_results": {"notes": ["The free electrons' plasma energy is 3.05 eV (3.5 across c and 2.0 along c). The plasmon is given for light polarised across c, where the crystal conducts best. That polarisation's ε₁ first rises through zero at 1.72 eV, but with an ε₂ of 3.6 that is too damped to count as a plasmon. With such a loss a zero counts only if its width is under a fifth of its energy, and this one's width is 0.39 eV. The lowest zero that is sharp, or has little loss, is the plasmon at 11.34 eV.", "Up to 8 eV, the mean ε₂ of the transitions between bands has a local peak of 9.9 at 5.5 eV. For light polarised across c, the ε₂ of the transitions between bands is already over 1 at 0.3 eV, the lowest energy that is looked at, so no onset is given. A clear window, in which it stays under 1 just above the plasmon, is looked for only where the plasmon lies under 5 eV.", "At 633 nm, by axis, ε is 3.1 + 5.4i across c and 3.1 + 2.6i along c. Depending on the polarisation, it reflects 25% across c and 14% along c, a contrast of 11 points.", "Between 0.5 and 5 eV, a small sphere of it in water absorbs with its most prominent peak at 1.60 eV, where its cross-section for each volume is 32 μm² per μm³ and ε is −2.4 + 4.1i for the polarisation that absorbs most. The sphere's plasmon needs ε₁ near −3.5 and a small ε₂.", "From 6.45 eV to 7.23 eV, ε₁ is negative for one polarisation and positive for another, and that is the widest of several such stretches. But to count as hyperbolic it has to be larger in size than ε₂ in both, and no such range is 0.05 eV wide. Within that stretch it comes nearest at 6.96 eV, where ε is 0.90 + 6.7i across c and −0.97 + 5.9i along c."]}, "run_times": {"this_property": ["r²SCAN+rVV10 single point with independent-particle optics (10 atoms, 200 k-points, 212 bands, k·p interpolation between the k-points): 1.9 min on 4 vCPUs (AMD EPYC)."]}}